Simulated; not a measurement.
{"formula": "Cs2ZnGe3Te8", "space_group": "P2_12_12_1", "property": "an insulator's optical gap, which is its quasiparticle gap less the exciton's binding", "method": {"name": "G₀W₀ with the Wannier–Mott model, starting from the crystal as relaxed in r²SCAN+rVV10", "program": "dft", "as_run": ["Optical gap by G₀W₀, with the Wannier–Mott model in place of the Bethe–Salpeter equation, in the DFT code, from r²SCAN's states on its structure from r²SCAN+rVV10. Spin–orbit coupling, phonons and the ions' screening are left out."], "by_quantity": ["optical gap: G₀W₀ and the Wannier–Mott model, for the lowest exciton, which may be dark or indirect; with the binding by the Wannier–Mott model"], "in_general": "The lowest singlet exciton's binding energy is taken off G₀W₀'s gap from r²SCAN, which copper can make 1 eV too low. Spin–orbit coupling, phonons and the ions' screening are left out. The result missed 45 measured optical gaps above 3 eV by 0.4 eV on average, against HSE06's 0.8. It was 0.3 eV too high in d⁰ and f⁰ oxides under 5 eV, probably partly because our basis is incomplete, and averaged 0.3 too low above 5 eV. The DFT code calculates the quasiparticle levels and solves the equation. Our own scripts extrapolate both in k-points and basis, subtract the binding from the gap, and solve the Wannier–Mott model for an exciton that is too wide.", "caveats": ["No parameter was fitted to measurement, but r²SCAN is G₀W₀'s usual start here because it came nearest to measured gaps in tests, which may have included this crystal."]}, "notes": ["Optical gap by G₀W₀, with the Wannier–Mott model in place of the Bethe–Salpeter equation, in the DFT code, from r²SCAN's states on its structure from r²SCAN+rVV10. Spin–orbit coupling, phonons and the ions' screening are left out."], "caution": "Some of these results are doubtful; see the notes after them.", "structure": {"cell": {"a": 8.167, "b": 13.139, "c": 18.851}, "sites": [["Cs", "4a", 0.2468, 0.1125, 0.4496], ["Cs", "4a", 0.2441, 0.8185, 0.3498], ["Zn", "4a", 0.0108, 0.0013, 0.1546], ["Ge", "4a", 0.0025, 0.5132, 0.8475], ["Ge", "4a", 0.2345, 0.5695, 0.5183], ["Ge", "4a", 0.2429, 0.5585, 0.1755], ["Te", "4a", 0.0082, 0.8827, 0.5462], ["Te", "4a", 0.0128, 0.8873, 0.7615], ["Te", "4a", 0.021, 0.1212, 0.2679], ["Te", "4a", 0.0307, 0.1238, 0.0428], ["Te", "4a", 0.238, 0.3732, 0.5445], ["Te", "4a", 0.2403, 0.3745, 0.3427], ["Te", "4a", 0.2454, 0.1335, 0.6527], ["Te", "4a", 0.2489, 0.3625, 0.1494]], "relaxed_in": "r²SCAN+rVV10", "starting_structure": "a measured one from the Crystallography Open Database"}, "values": {"optical_gap_by_G₀W₀_and_the_Wannier–Mott_model_in_eV": "1.35 (with the binding by the Wannier–Mott model)", "energy_of_the_lowest_direct_exciton_by_G₀W₀_and_the_Wannier–Mott_model_in_eV": 1.35, "excess_of_the_least_direct_gap_over_the_band_gap_by_G₀W₀_before_the_exciton_in_eV": 0, "binding_energy_of_the_exciton_that_the_optical_gap_counts_in_eV": "0.05 (by the Wannier–Mott model)", "band_gap_by_G₀W₀_before_the_exciton_in_eV": 1.4, "is_found_to_have_a_dark_or_weak_lowest_exciton_with_no_bright_line_within_0.4_eV_(counted_as_no_if_its_brightness_isn't_calculated)": false}, "notes_on_the_results": {"notes": ["Band gap by G₀W₀: 1.40 eV, direct, at a point near k = (0, 0.33, 0). Other k-points, in another valley or along a flat band, lie so near an edge in energy that whether the gap is direct is too close to tell. Taken at face value, the valence band is 0.05 eV lower at the zone-boundary point k = (0.5, 0.5, 0) than at a point near k = (0, 0.33, 0). Here k is in the reciprocal axes of the conventional cell.", "The bands' curvature at r²SCAN's least direct gap suggests, by its mean over directions, an exciton with a radius of 20 Å, too wide for the equation's k-meshes, so the equation wasn't tried. The Wannier–Mott model stands in, with r²SCAN's masses and an electronic permittivity of 8.68 by perturbation theory. It gives a binding energy of 0.05 eV. The model is solved variationally, with a hydrogen-like orbit that has its own radius along each axis, since a mean over directions would bind this exciton too weakly. The exciton's brightness isn't calculated.", "Optical gap: 1.35 eV, with a numerical error of about 0.06 eV.", "Spin–orbit coupling narrows r²SCAN's gap by 0.07 eV, which isn't included."], "on_the_method": {"caveats": ["The bands' curvature at r²SCAN's least direct gap suggests, by its mean over directions, an exciton with a radius of 20 Å, too wide for the equation's k-meshes, so the equation wasn't tried. The Wannier–Mott model stands in, with r²SCAN's masses and an electronic permittivity of 8.68 by perturbation theory. It gives a binding energy of 0.05 eV."], "uncertainty_of_the_calculation": {"optical gap": "0.06 eV"}}}, "run_times": {"this_calculation": ["G₀W₀@r²SCAN quasiparticle energies with their ground state, 6 runs (56 atoms): from 2.3 min (1 k-point, 4,993 bands, 100 eV screening cutoff) to 67 min (1 k-point, 19,673 bands, 260 eV screening cutoff) on 60 vCPUs, summing to 1.8 h.", "r²SCAN+rVV10 single point with band energies (56 atoms, 12 k-points, bands at 1 k-point): 65 s on 16 vCPUs (AMD EPYC).", "r²SCAN single point, 2 runs (56 atoms): 28 s (6 k-points) and 3.1 min (24 k-points) on 16 vCPUs.", "r²SCAN single point with band energies, 5 runs (56 atoms): from 88 s (12 k-points, bands at 16 k-points) to 6.9 min (24 k-points, bands at 53 k-points) on 16 vCPUs, summing to 16 min.", "r²SCAN DFPT permittivity and Born charges with their ground state (56 atoms, 54 k-points): 2.4 h on 32 vCPUs (AMD EPYC).", "r²SCAN+SOC single point with band energies (56 atoms, 8 k-points, with a search for the band edges over many further k-points): 9.7 min on 16 vCPUs (AMD EPYC).", "Together these used 192 vCPU-hours."]}}